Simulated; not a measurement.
{"formula": "Y8MgS4", "space_group": "I4/m", "property": "optical response and colour of a metal", "method": {"name": "r²SCAN+rVV10", "program": "dft", "known_error": "In our tests on 21 metals, its reflectance near 633 nm missed the measured one by 4 percentage points in the median, but by 19 to 28 in copper, TiN and AuAl₂, and in an earlier test by 38 in VN."}, "notes": ["The spectrum is that of independent particles, without local fields or spin–orbit coupling. The free electrons' damping isn't calculated, but taken as 0.1 eV. The transitions between bands are smeared by 0.1 eV, and their lifetimes, which would smooth peaks and dips, are left out.", "A reflectance is a flat surface's at normal incidence, and the colour is that of its mirror reflection in daylight. They and ε are means over polarisations. The film is free-standing and has that mean ε, and the sunlight is AM1.5G. The sphere is far smaller than the wavelength, and a value for a range is a mean over photon energy.", "The lowest plasmon is taken as the first energy at which ε₁ rises through zero with an ε₂ under 2, or under 5 if that zero is sharp. The strongest peak of energy loss can lie far higher. Over 8 eV ε₁ often grazes zero, so the plasmon can be many eV wide, and another zero could have counted. Its energy hasn't been tested against measurement."], "structure": {"cell": {"a": 13.128, "c": 3.866}, "sites": [["Y", "8h", 0.0449, 0.3408, 0], ["Y", "8h", 0.3337, 0.3704, 0], ["Mg", "2a", 0, 0, 0], ["S", "8h", 0.1579, 0.689, 0]], "relaxed_in": "r²SCAN+rVV10", "starting_structure": "a calculated one from the Alexandria database"}, "values": {"unscreened_plasma_energy_of_free_electrons_eV": 2.04, "polarisation_of_plasmon_and_onset": "none, as they are those of the mean ε", "lowest_plasmon_eV": 13.64, "interband_onset_eV": null, "reflectance_percent": {"450 nm": 40, "550 nm": 41, "633 nm": 45, "650 nm": 45}, "permittivity_at_633_nm": {"ε1": -0.13, "ε2": 12}, "interband_ε2": {"0.5 eV": 36, "0.75 eV": 40, "1 eV": 30, "1.25 eV": 18, "1.5 eV": 12, "2 eV": 11, "3 eV": 6.1, "5 eV": 4.9}, "plasmonic_quality_−ε1/ε2_at_633_nm": 0.01, "colour_CIELAB": {"L*": 71, "a*": 1, "b*": 4, "C*": 4}, "sunlight_absorbed_by_an_opaque_piece_percent": 51, "daylight_through_a_10_nm_film_percent": 41, "width_of_hyperbolic_range_eV": 0.0, "absorption_of_a_small_sphere_in_water_um2_per_um3": {"400 to 700 nm": 26, "700 to 1350 nm": 9.1}, "mean_interband_ε2_from_800_to_2500_nm": 27}, "ground_state": {"method": "r²SCAN+rVV10", "program": "dft", "energy_above_hull_meV_per_atom": 55, "magnetic_order": "none"}, "notes_on_the_results": {"notes": ["The free electrons' plasma energy is 2.04 eV (2.0 across c and 2.1 along c). The mean ε₁ first rises through zero at 0.43 eV, but with an ε₂ of 43 that is too damped to count as a plasmon. The lowest zero that is sharp, or has little loss, is the plasmon at 13.64 eV.", "Up to 8 eV, the mean ε₂ of the transitions between bands has a local peak of 5.8 at 5.9 eV. It is already over 1 at 0.3 eV, the lowest energy that is looked at, so no onset is given. A clear window, in which it stays under 1 just above the plasmon, is looked for only where the plasmon lies under 5 eV.", "At 633 nm, by axis, ε is −0.28 + 12i across c and 0.17 + 11i along c. Depending on the polarisation, it reflects 46% across c and 43% along c, a contrast of 3 points.", "The absorption of a small sphere of it in water has no strong, clear peak between 0.5 and 5 eV, but rises to 58 μm² per μm³ by 5 eV. The sphere's plasmon needs ε₁ near −3.5 and a small ε₂.", "From 1.88 eV to 3.02 eV, ε₁ is negative for one polarisation and positive for another, and that is the widest of several such stretches. But to count as hyperbolic it has to be larger in size than ε₂ in both, and no such range is 0.05 eV wide. Within that stretch it comes nearest at 2.63 eV, where ε is −1.0 + 8.4i across c and 1.2 + 8.9i along c."]}, "run_times": {"this_property": ["r²SCAN+rVV10 single point with independent-particle optics (13 atoms, 192 k-points, 194 bands, k·p interpolation between the k-points): 39 s on 16 vCPUs (AMD EPYC)."]}}